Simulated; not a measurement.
{"formula": "K2NaVF6", "space_group": "R-3m", "property": "band gap and magnetic moments under pressure", "method": {"name": "r²SCAN+U (U = 1 eV on V), from cells of slightly less and more volume with the shape and atoms relaxed, at 0 K", "program": "dft", "known_error": "In our tests of r²SCAN on nine mostly stiff crystals without moments, the gap's dE/d ln V was on average 1.0 eV from the measured one and its dE/dP 7 meV per GPa, though a soft crystal's error per GPa can be many times that, and those tests say nothing of a magnet's slopes."}, "notes": ["The remaining notes are on the crystal's structure and ground state.", "In our tests on five chlorides and bromides, the gap in r²SCAN with a U was up to 1.5 eV too narrow. We have tested no fluoride, whose gap may be several eV too narrow.", "r²SCAN+U can choose the wrong magnetic order, or give one to a crystal that really has none.", "With a U, an order of the d orbitals can distort a crystal far more than it really does."], "caution": "Some of these results are doubtful; see the notes after them.", "structure": {"cell": {"a": 5.854, "c": 14.425}, "sites": [["K", "6c", 0, 0, 0.2488], ["Na", "3a", 0, 0, 0], ["V", "3b", 0, 0, 0.5], ["F", "18h", 0.1559, 0.8441, 0.5778]], "relaxed_in": "r²SCAN+U (U = 1 eV on V)", "starting_structure": "a calculated one from the Materials Project"}, "values": {"gap_slope_with_pressure_meV_per_GPa": -12.3, "gap_slope_with_log_volume_eV": 0.63, "least_direct_gap_slope_with_log_volume_eV": 0.38, "log_moment_slope_with_log_volume": 0.02, "hydrostatic_bulk_modulus_GPa": 50.7}, "ground_state": {"method": "r²SCAN+U", "program": "dft", "energy_above_hull_meV_per_atom": 0, "band_gap_eV": 1.77, "magnetic_order": "ferromagnetic", "kind_of_order_is_decided_in_this_method": false}, "notes_on_the_results": {"notes": ["With 2% less and more volume (steps of 0.02 in ln V), and the shape and atoms relaxed, in the same magnetic order, the pressure changes by +1.07 and −0.96 GPa, which is a bulk modulus of 50.7 GPa. Each 1% of volume changes a by 0.33% and c by 0.34%.", "The r²SCAN+U gap changes by −13 meV when squeezed and by +12 meV when stretched, so dE/d ln V is 0.63 eV and dE/dP is −12.3 meV per GPa.", "The least direct gap changes by −8 meV when squeezed and by +8 meV when stretched, so its dE/d ln V is 0.38 eV and its dE/dP is −7.6 meV per GPa.", "The integral of the spin density's size, which is 0.21 μB per atom, changes by −0.04% when squeezed and by +0.04% when stretched, so d ln m/d ln V is 0.02. The net moment doesn't change.", "Its elastic constants didn't settle whether the structure is mechanically stable, and these results are for it with its symmetry kept.", "A slope of under 1 eV in the volume is within the method's error, so even its sign is unsure.", "The remaining notes are on the crystal's structure and ground state.", "The crystal's structure is within 0.1 Å of space group Fm-3m.", "The crystal's relaxation began in space group Fm-3m with 10 atoms in the primitive cell, and didn't keep that symmetry.", "The magnetic order is undecided, since the lowest states are too close to rank with confidence.", "The gap depends on the order: in r²SCAN+U and on the same k-points, another state, with opposed spins and no net moment, has a gap that is 0.08 eV wider."]}, "run_times": {"this_property": ["r²SCAN+U relaxation in a fixed cell, 5 runs (10 atoms, 320 k-points, spin-polarised): from 7 s (1 step) to 18 s (3 steps) on 16 vCPUs (AMD EPYC), summing to 61 s.", "r²SCAN+U single point with band energies, 3 runs (10 atoms, 320 k-points, bands at 35 k-points, spin-polarised): 8 to 9 s each on 16 vCPUs (AMD EPYC), summing to 25 s.", "Together these used 23 vCPU-minutes."]}}